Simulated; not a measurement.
{"formula": "Pd5Cu5Ag2", "space_group": "P-1", "property": "relaxed structure and formation energy", "method": {"name": "r²SCAN", "program": "dft", "known_error": "On alloys and other crystals with few anions or none in our tests, it missed measured formation enthalpies by 0.05 eV per atom and volumes by 1.5% on average. Its competing phases and elements may have used any of our builds. Put on one zero, their energies agreed within 0.13 meV per atom in nine of ten, but about one magnetic run in fifty ended in another state."}, "notes": ["A learned potential took the relaxation's first steps, and DFT finished it. No distortion of lower symmetry was looked for, except any that an order of spins or orbitals brings, so the crystal may be unstable against one.", "The hull is built from a list of measured and predicted phases of these elements, in the same method. Most of those were relaxed by a learned potential and then loosely by DFT, which in a few left the potential's cell as it was.", "In our tests the cohesive energies of 22 transition metals missed by 0.4 eV per atom on average, and a compound carries its elements' errors in proportion.", "The states at the Fermi level are averaged over about 0.1 eV.", "A label such as Pd1 counts that element's sites, in the structure's order.", "The formation energy is relative to fcc Pd (ferromagnetic in r²SCAN, unlike the real metal; the moments lower that metal by about 10 meV per Pd atom), fcc Cu and fcc Ag.", "Our list of phases has no other structure of this formula, so none was compared."], "structure": {"cell": {"a": 4.6, "b": 4.724, "c": 8.926, "alpha": 80.72, "beta": 87.75, "gamma": 61.17}, "sites": [["Pd", "1a", 0, 0, 0], ["Pd", "2i", 0.0018, 0.7296, 0.7533], ["Pd", "2i", 0.3355, 0.8228, 0.4994], ["Cu", "1g", 0, 0.5, 0.5], ["Cu", "2i", 0.3292, 0.349, 0.0018], ["Cu", "2i", 0.3362, 0.5871, 0.2466], ["Ag", "2i", 0.3345, 0.0791, 0.7542]], "relaxed_in": "r²SCAN", "before_relaxation": {"source": "a calculated one from the Alexandria database", "space_group": "P-1", "cell": {"a": 4.675, "b": 4.779, "c": 9.039, "alpha": 80.5, "beta": 87.33, "gamma": 61.03}, "sites": [["Pd", "1a", 0, 0, 0], ["Pd", "2i", 0.0014, 0.7315, 0.7533], ["Pd", "2i", 0.3348, 0.8234, 0.4995], ["Cu", "1g", 0, 0.5, 0.5], ["Cu", "2i", 0.3298, 0.3478, 0.0015], ["Cu", "2i", 0.3363, 0.5867, 0.2472], ["Ag", "2i", 0.3349, 0.0793, 0.7538]]}}, "values": {"formation_energy_eV_per_atom": -0.05, "energy_above_hull_meV_per_atom": 62, "cohesive_energy_eV_per_atom": 3.86, "band_gap_eV": 0.0, "states_at_fermi_level_per_eV_per_atom": 0.31, "unenhanced_sommerfeld_coefficient_mJ_per_K2_per_mol_of_atoms": 0.74, "density_g_per_cm3": 10.56, "volume_Å3_per_atom": 13.96, "magnetic_order": "none", "dimensions_of_bonding": 3, "is_polar": false, "nearest_neighbours_Å": {"Cu–Cu": 2.58, "Pd–Cu": 2.6, "Cu–Ag": 2.66}, "neighbours": {"Pd1": "8 Cu at 2.65 to 2.73 Å, 2 Ag at 2.71 Å and 2 Pd at 2.72 Å [cuboctahedron]", "Pd2": "6 Cu at 2.60 to 2.83 Å, 3 Ag (2 at 2.69 and 1 at 2.74 Å) and 3 Pd (1 at 2.72, 1 at 2.75 and 1 at 2.78 Å) [cuboctahedron]", "Pd3": "5 Cu at 2.64 to 2.80 Å, 5 Pd at 2.67 to 2.78 Å and 2 Ag at 2.74 and 2.78 Å [cuboctahedron]", "Cu1": "8 Pd at 2.64 to 2.80 Å, 2 Ag at 2.71 Å and 2 Cu at 2.78 Å [cuboctahedron]", "Cu2": "5 Cu at 2.58 to 2.89 Å, 5 Pd at 2.60 to 2.73 Å and 2 Ag at 2.66 and 2.72 Å [cuboctahedron]", "Cu3": "3 Cu (1 at 2.62, 1 at 2.71 and 1 at 2.78 Å), 6 Pd at 2.63 to 2.83 Å and 3 Ag (1 at 2.66, 1 at 2.70 and 1 at 2.76 Å) [cuboctahedron]", "Ag": "6 Cu at 2.66 to 2.76 Å and 6 Pd at 2.69 to 2.78 Å [cuboctahedron]"}, "lowest_mixture_of_other_formulas": [{"formula": "Pd3Cu4", "space_group": "R-3", "share_of_atoms": 0.389, "formation_energy_eV_per_atom": -0.121, "structure_is_from": "Alexandria"}, {"formula": "PdCu", "space_group": "Pm-3m", "share_of_atoms": 0.389, "formation_energy_eV_per_atom": -0.124, "structure_is_from": "the Materials Project"}, {"formula": "PdAg3", "space_group": "P4/mmm", "share_of_atoms": 0.222, "formation_energy_eV_per_atom": -0.075, "structure_is_by_analogy": true}], "energy_above_that_mixture_meV_per_atom": 62}, "notes_on_the_results": {"notes": ["No lower state came from starting with parallel spins."]}, "run_times": {"relaxation_and_ground_state": ["The learned potential PET-MAD, first guess at the structure, which DFT may not use (12 atoms): 13 s on 4 vCPUs (AMD EPYC).", "r²SCAN single point (12 atoms, 60 k-points, spin-polarised): 48 s on 4 vCPUs (Intel Xeon).", "r²SCAN single point, 4 runs (12 atoms): from 13 s (224 k-points, light settings) to 60 s (594 k-points) on 16 vCPUs, summing to 1.9 min.", "r²SCAN relaxation, 2 runs (12 atoms): 23 s (256 k-points, 6 steps) and 63 s (594 k-points, 5 steps) on 16 vCPUs.", "r²SCAN single point with band energies (12 atoms, 324 k-points, bands at 676 k-points): 61 s on 16 vCPUs (Intel Xeon).", "Together these used 74 vCPU-minutes."]}}